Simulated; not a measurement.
{"film": "amorphous InGaZnO₄", "defect": "an oxygen vacancy", "method": "Plane-wave PAW DFT in VASP 6.6.1, with the potentials In_d, Ga_d_GW, Zn, O and H, at 450 eV, in a periodic amorphous cell of about 72 metal atoms, made self-consistent at the one k-point (¼, ¼, ¼). Each run begins with a rough one in PBEsol, which in a charged cell gives a BRMIX warning, as it starts from neutral atoms. Every run is a single point at a structure that r²SCAN relaxed in our DFT code, in a cell that a learned potential had quenched. A defect's structure is a minimum from a search about one site. It needn't be the lowest there, nor its charge the stable one. The cell has one defect for about 100 O, and a uniform background cancels any charge. Its O are matched to the perfect film's by the least movement, which also names any vacant site, and a distance from the defect is from the nearest of that site and its H. r²SCAN and LAK are meta-GGAs, and HSE06 is a screened hybrid. A quadrupole coupling, as NMR sees it, is C_Q = eQV_zz/h, where V_zz is the largest principal value in size of the electric field gradient at the nucleus, with the atoms at rest and no spin. η is that tensor's asymmetry, from 0 to 1, and near 1 the sign of C_Q means little. Q is 2.85783 for ²H, −25.58 for ¹⁷O, 772 for ¹¹⁵In, 107 for ⁷¹Ga and 122 for ⁶⁷Zn, in mb (Pyykkö, Mol. Phys. 116, 1328, 2018), the last good to 8%. The cores are frozen, so their polarisation is left out. The atoms described are any H, any hydroxyl's O, the nearest metal to any H on metal and, where electrons are trapped, the nearby metal or pair of metals whose spheres gain most s electrons in r²SCAN. Beside an H, those must also match the metals that hold the electrons in our DFT code. If that leaves no O or no metal, the most changed one is added, which is that within 4 Å whose 1s level the defect moves most, up or down. In, Ga and Zn count as bonded to O within 2.65, 2.35 and 2.5 Å, and to H within 2.45, 2.2 and 2.25, and H to O within 1.3.", "film's_making": "The film is modelled by 8 cubic, periodic and stoichiometric cells of 168 atoms, with no surface and no hydrogen of their own. A learned potential cooled each from a melt, at 10 K/ps from 1,900 to 700 K, at no pressure. r²SCAN relaxed the cells to zero pressure, though a cube keeps a shear stress of about 1 GPa, and aged them: it put a vacancy (neutral, and +2) or a proton at each O, or a hydride beside each metal atom, relaxed, undid that and relaxed again, and kept any form that was over 0.04 eV lower with no O–O or metal–metal bond. A wider search can still find lower ones. A sputtered or ALD film isn't made so, and its structure may differ.", "known_errors": "Against PySCF's r²SCAN with all electrons in 11 small molecules, the gradients at In, Ga and Zn were on average 10 to 12% too small with the usual potentials, and 2 to 4% with semicore ones, which free the next s and p shells. With either they were about 4% too small at O, and 3% too large at H. In four cells of amorphous InGaZnO₄, semicore potentials raised In's by 10%, Ga's by 9% and Zn's by 4%. No value here is corrected for that. In five defects' cells with the usual potentials, a cutoff of 600 eV or four k-points moved an element's in r²SCAN by under 1% on average. No larger cell was tried, and no second code has repeated a film.", "lab_check": "Against seven measured couplings of Zn, Ga and O in crystalline oxides and hydroxides, r²SCAN's median miss was 20%, which misses our bar of 15%, LAK's 20% and HSE06's 18%. r²SCAN's were 20 to 26% too small at three Ga, 43% at the one Zn, and up to 17% too large at three O. With semicore potentials, which we tried afterwards, its median miss was 18%. We found none at In or H, or in a film.", "series": "Quadrupole couplings: oxygen vacancies in amorphous InGaZnO₄", "cell": {"name": "cell 3, site 99", "atoms_with_no_defect": "In24 Ga24 Zn24 O96", "side_Å": 12.92, "film's_density_g/cm³": 5.84}, "charge": "0", "metals_about_the_vacant_site_in_the_perfect_film": "InZn2", "atoms_within_4_Å_of_the_defect_or_described_below,_by_their_numbers_in_this_cell,_xyz_in_Å": "the vacant site: 0.00 0.00 0.00; Zn 53: -0.95 -0.32 -1.56; In 2: 1.14 1.49 0.00; Zn 65: 0.12 -0.09 2.26; O 85: 0.76 -1.81 1.60; O 76: -0.69 2.60 0.74; O 159: 1.91 0.84 1.90; Ga 36: 0.63 -2.77 0.04; O 138: -1.60 1.52 -1.99; Ga 34: -2.16 2.06 -0.31; O 97: -1.71 0.55 2.62; O 75: -0.13 -1.33 -2.94; O 140: 1.98 -2.30 -1.13; O 82: -2.70 -1.23 -1.35; Zn 57: 2.21 -0.85 -2.47; O 111: -1.13 -3.22 -0.35; O 74: 3.05 1.60 -1.01; O 105: -3.50 0.99 0.32; O 153: 1.44 0.76 -3.32; Zn 54: -0.08 2.09 -3.14; In 10: 2.65 -1.39 2.30; Ga 38: -2.80 -2.55 -0.10; Zn 69: -1.15 2.45 2.70; Ga 29: -3.40 0.10 1.92; O 106: -3.16 -1.78 1.57", "about_this_form": ["In r²SCAN this form's highest filled level lies 0.3 to 0.7 eV under the conduction edge. "], "nuclei": [{"nucleus": "¹⁷O of atom 85", "is": "the most changed O within 4 Å", "neighbours_(and_how_many_O_each_metal_has)": "Ga at 1.83 Å (4 O), Zn at 1.95 Å (4 O), In at 2.06 Å (5 O)", "from_the_defect_Å": 2.53, "in_the_perfect_film": "Ga at 1.83 Å (4 O), Zn at 1.98 Å (5 O), In at 2.04 Å (5 O)", "moved_from_there_Å": 0.28, "in_the_perfect_film_in_r²SCAN": {"C_Q_MHz": 4.53, "η": 0.69}, "C_Q_MHz": {"r²SCAN": 5.65, "LAK": 5.28, "HSE06": 5.88}, "η": {"r²SCAN": 0.39, "LAK": 0.39, "HSE06": 0.42}}, {"nucleus": "¹¹⁵In of atom 2", "is": "a metal with a share of the trapped electrons", "neighbours": "O at 2.15, 2.16, 2.27 and 2.43 Å; nearest metal Zn at 2.94 Å", "from_the_defect_Å": 1.88, "in_the_perfect_film": "O at 2.08, 2.09, 2.12, 2.16 and 2.27 Å; nearest metal Zn at 2.94 Å", "moved_from_there_Å": 0.32, "s_electrons_gained_in_r²SCAN": 0.14, "in_the_perfect_film_in_r²SCAN": {"C_Q_MHz": -162, "η": 0.59}, "C_Q_MHz": {"r²SCAN": 180, "LAK": 181, "HSE06": 192}, "η": {"r²SCAN": 0.65, "LAK": 0.69, "HSE06": 0.7}}], "other_atoms_within_4_Å": {"columns": "the atom (and its neighbours), its distance from the defect in Å, C_Q in MHz in the perfect film in r²SCAN, the same here in r²SCAN, LAK and HSE06, and η here in r²SCAN", "rows": ["Zn 53 (3 O, was 4 O) 1.85 17.1 22.3 21.9 22.0 0.78", "Zn 65 (4 O, was 5 O) 2.27 25.9 -15.0 -15.3 -15.5 0.68", "O 76 (In2GaZn) 2.79 1.93 -1.68 -1.70 -1.80 0.70", "O 159 (In3Zn) 2.82 3.38 -2.88 -2.63 -3.00 0.84", "Ga 36 (4 O) 2.84 18.3 17.0 17.2 17.6 0.38", "O 138 (InGaZn2) 2.97 -2.83 -2.84 -2.73 -3.01 0.70", "Ga 34 (4 O) 3.00 14.7 12.3 12.4 12.6 0.41", "O 97 (InGaZn2) 3.18 -2.04 -2.40 -2.27 -2.53 0.24", "O 75 (InGaZn2) 3.23 3.48 3.80 3.56 3.94 0.33", "O 140 (InGaZn) 3.25 5.02 5.22 4.90 5.43 0.52", "O 82 (Ga2Zn) 3.26 5.86 6.23 5.85 6.41 0.16", "Zn 57 (5 O) 3.42 -25.8 24.2 24.8 -24.9 0.99", "O 111 (InGa2) 3.43 5.51 5.51 5.10 5.73 0.71", "O 74 (In4) 3.59 3.76 3.50 3.35 3.53 0.24", "O 105 (Ga2Zn) 3.65 6.21 6.15 5.79 6.33 0.32", "O 153 (In2Zn2) 3.70 3.11 3.24 3.06 3.43 0.21", "Zn 54 (4 O) 3.77 -14.9 -15.6 -15.8 -16.1 0.62", "In 10 (5 O) 3.78 233 215 213 227 0.62", "Ga 38 (4 O) 3.79 10.5 10.9 10.9 11.3 0.67", "Zn 69 (4 O) 3.82 21.6 21.6 22.0 22.1 0.83", "Ga 29 (4 O) 3.90 10.7 11.3 11.3 11.8 0.36", "O 106 (Ga3) 3.96 5.22 5.29 4.91 5.52 0.28"]}, "run_times": ["r²SCAN ground state, with core levels and field gradients, in VASP, 2 runs (167 to 168 atoms): 440 to 465 s each on 16 vCPUs (AMD EPYC).", "LAK ground state, with core levels and field gradients, in VASP (167 atoms): 1,095 s on 16 vCPUs (AMD EPYC).", "HSE06 ground state, with core levels and field gradients, in VASP (167 atoms): 2,727 s on 16 vCPUs (Intel Xeon)."]}